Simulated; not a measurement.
{"formula": "Mg3InGa", "space_group": "P2_1/m", "property": "relaxed structure and formation energy", "method": {"name": "r²SCAN", "program": "dft", "known_error": "On alloys and other crystals with few anions or none in our tests, it missed measured formation enthalpies by 0.05 eV per atom and volumes by 1.5% on average. Its competing phases and elements may have used any of our builds. Put on one zero, their energies agreed within 0.13 meV per atom in nine of ten, but about one magnetic run in fifty ended in another state."}, "notes": ["The hull is built from a list of measured and predicted phases of these elements, in the same method. Most of those were relaxed by a learned potential and then loosely by DFT, which in a few left the potential's cell as it was.", "The states at the Fermi level are averaged over about 0.1 eV.", "A label such as Mg1 counts that element's sites, in the structure's order.", "The formation energy is relative to hcp Mg, tetragonal In and α-Ga.", "Our list of phases has no other structure of this formula, so none was compared."], "values": {"formation_energy_eV_per_atom": -0.087, "energy_above_hull_meV_per_atom": 65, "cohesive_energy_eV_per_atom": 2.16, "band_gap_eV": 0.0, "states_at_fermi_level_per_eV_per_atom": 0.32, "unenhanced_sommerfeld_coefficient_mJ_per_K2_per_mol_of_atoms": 0.75, "density_g_per_cm3": 4.05, "volume_Å3_per_atom": 21.11, "magnetic_order": "none", "dimensions_of_bonding": 3, "is_polar": false, "nearest_neighbours_Å": {"Mg–Ga": 2.93, "Mg–In": 3.0}, "neighbours": {"Mg1": "2 Ga at 2.93 and 3.02 Å, 3 In (2 at 3.02 and 1 at 3.22 Å) and 7 Mg at 3.10 to 3.21 Å [anticuboctahedron]", "Mg2": "2 In at 3.00 and 3.05 Å, 3 Ga (2 at 3.01 and 1 at 3.12 Å) and 7 Mg at 3.11 to 3.21 Å [anticuboctahedron]", "Mg3": "4 In (1 at 3.05, 1 at 3.08 and 2 at 3.09 Å), 4 Ga (1 at 3.08, 2 at 3.10 and 1 at 3.14 Å) and 4 Mg (1 at 3.10, 1 at 3.12 and 2 at 3.25 Å) [anticuboctahedron]", "In": "9 Mg at 3.00 to 3.22 Å and 3 Ga (2 at 3.22 and 1 at 3.27 Å) [anticuboctahedron]", "Ga": "9 Mg at 2.93 to 3.14 Å and 3 In (2 at 3.22 and 1 at 3.27 Å) [anticuboctahedron]"}, "lowest_mixture_of_other_formulas": [{"formula": "Mg6In2Ga", "space_group": "P-62m", "share_of_atoms": 0.6, "formation_energy_eV_per_atom": -0.145, "structure_is_from": "Alexandria"}, {"formula": "MgGa", "space_group": "Cmcm", "share_of_atoms": 0.267, "formation_energy_eV_per_atom": -0.173, "structure_is_by_analogy": true}, {"formula": "MgIn", "space_group": "P4/mmm", "share_of_atoms": 0.133, "formation_energy_eV_per_atom": -0.136, "structure_is_from": "the Materials Project"}], "energy_above_that_mixture_meV_per_atom": 65}, "structure": {"cell": {"a": 5.232, "b": 5.097, "c": 8.301, "beta": 107.58}, "sites": [["Mg", "2e", 0.0106, 0.25, 0.3895], ["Mg", "2e", 0.6147, 0.25, 0.6044], ["Mg", "2e", 0.8064, 0.25, 0.9981], ["In", "2e", 0.2128, 0.25, 0.796], ["Ga", "2e", 0.4146, 0.25, 0.2098]], "relaxed_in": "r²SCAN", "before_relaxation": {"source": "a calculated one from the Alexandria database", "space_group": "P2_1", "cell": {"a": 5.265, "b": 5.313, "c": 8.249, "beta": 107.69}, "sites": [["Mg", "2a", 0.0509, 0, 0.104], ["Mg", "2a", 0.2465, 0.0603, 0.5011], ["Mg", "2a", 0.4486, 0.0828, 0.893], ["In", "2a", 0.3578, 0.5754, 0.7045], ["Ga", "2a", 0.1395, 0.5201, 0.2877]]}}, "notes_on_the_results": {"notes": ["DFT reaches this structure both by itself and after a learned potential has taken the relaxation's first steps. No distortion of lower symmetry was looked for, except any that an order of spins or orbitals brings, so the crystal may be unstable against one.", "The crystal's relaxation began in space group P2_1 with 10 atoms in the primitive cell, and ended within 0.03 Å of the higher symmetry of space group P2_1/m.", "No moments survive from a start with parallel spins."]}, "run_times": {"relaxation_and_ground_state": ["The learned potential PET-MAD, first guess at the structure, which DFT may not use (10 atoms): 13 s on 4 vCPUs (AMD EPYC).", "r²SCAN single point, 3 runs (10 atoms): from 12 s (168 k-points, light settings) to 27 s (36 k-points, spin-polarised) on 4 vCPUs, summing to 63 s.", "r²SCAN single point, 2 runs (10 atoms): 8 s (168 k-points, spin-polarised, light settings) and 13 s (400 k-points) on 16 vCPUs (AMD EPYC).", "r²SCAN relaxation, 4 runs (10 atoms): from 14 s (72 k-points, 7 steps) to 35 s (200 k-points, 8 steps) on 16 vCPUs, summing to 98 s.", "r²SCAN single point with band energies (10 atoms, 216 k-points, bands at 304 k-points): 13 s on 16 vCPUs (AMD EPYC).", "Together these used 40 vCPU-minutes."]}}